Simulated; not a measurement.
{"formula": "CaPt2As2", "space_group": "P4/nmm", "property": "Bader charges", "method": {"name": "r²SCAN, with Bader's analysis of the density", "program": "our DFT code", "known_error": "In our tests on over 100 crystals, our DFT code's and VASP's mean charges of an element differed by 0.01 e in the median, and by about 0.3 e at most, in perchlorates, where our DFT code's match a calculation with all the electrons."}, "notes": ["Sites are numbered by element in the order of the structure's list, and are given only where an element's atoms differ by 0.05 e or more.", "A Bader charge is not an oxidation state: in a salt it's usually smaller, and in an alloy it also counts how the atoms share the space.", "Our own script averages the atoms' charges, and gives any maximum of the density on a bond between two like atoms of a non-metal or metalloid to those atoms.", "Electrons between the atoms, as in an electride, count as an atom's unless the density has a maximum there.", "The values leave out spin–orbit coupling."], "values": {"mean_charges_e": {"Ca": 1.47, "Pt": -0.73, "As": -0.01}, "charges_of_unlike_sites_e": {"Pt1": -0.63, "Pt2": -0.82}, "mean_basin_volumes_Å3": {"Ca": 13.8, "Pt": 22.8, "As": 18.4}}, "structure": {"origin_choice": 2, "cell": {"a": 4.418, "c": 9.866}, "sites": [["Ca", "2c", 0.25, 0.25, 0.249], ["Pt", "2a", 0.75, 0.25, 0], ["Pt", "2c", 0.25, 0.25, 0.6221], ["As", "2b", 0.75, 0.25, 0.5], ["As", "2c", 0.25, 0.25, 0.8685]], "relaxed_in": "r²SCAN", "starting_structure": "a calculated one from the Alexandria database"}, "ground_state": {"method": "r²SCAN", "program": "our DFT code", "energy_above_hull_meV_per_atom": 129, "magnetic_order": "none"}, "run_times": {"this_property": ["Our DFT code, r²SCAN single point with Bader charges (10 atoms, 486 k-points): 55 s on 4 vCPUs (Intel Xeon)."]}}